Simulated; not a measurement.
{"formula": "C4H8AgN3S", "space_group": "P2_1/m", "property": "spin–orbit splittings at the band edges", "method": {"name": "r²SCAN with spin–orbit coupling", "program": "dft", "known_error": "In our tests on 11 semiconductors with no atom heavier than tellurium, r²SCAN's split-off energies were typically 5% under the measured ones (in Carrier and Wei, arXiv:cond-mat/0403409), while its gaps are usually too narrow, and its spin splittings have had only one test against measurement (Sakano et al., arXiv:1205.3005)."}, "notes": ["The bands, and so the gap, were made self-consistent with spin–orbit coupling, with no atom moved.", "The crystal has an inversion, which with time reversal keeps every level twofold, so no band's spins are split.", "Coordinates of k are in the reciprocal axes of the conventional cell.", "The remaining notes are on the crystal's structure and ground state.", "r²SCAN+rVV10 puts Cu's and Ag's filled d levels too high, so such a compound's gap is typically 0.6 to 1.1 eV too narrow, and can close."], "values": {"r²SCAN_gap_without_the_coupling_eV": 3.85, "r²SCAN_gap_with_the_coupling_eV": 3.82, "valence_top_at": "near k = (0.33, 0, −0.25)", "conduction_bottom_at": "zone-boundary point k = (0, 0, 0.5)", "valence_spin_splitting_meV": 0, "valence_spin_splitting_coefficient_α_eV_Å": 0, "conduction_spin_splitting_meV": 0, "conduction_spin_splitting_coefficient_α_eV_Å": 0}, "structure": {"cell": {"a": 6.942, "b": 14.713, "c": 7.06, "beta": 88.99}, "sites": [["Ag", "2e", 0.1018, 0.25, 0.4536], ["Ag", "2e", 0.379, 0.25, 0.128], ["C", "2e", 0.3017, 0.25, 0.6651], ["C", "2e", 0.8411, 0.25, 0.3166], ["C", "4f", 0.1932, 0.6082, 0.1703], ["C", "4f", 0.2574, 0.008, 0.6846], ["C", "4f", 0.4074, 0.0227, 0.226], ["N", "2e", 0.4157, 0.25, 0.7847], ["N", "2e", 0.6973, 0.25, 0.2338], ["N", "4f", 0.3755, 0.5666, 0.2168], ["N", "4f", 0.4189, 0.5513, 0.7227], ["H", "4f", 0.0966, 0.6118, 0.2944], ["H", "4f", 0.1221, 0.5702, 0.0591], ["H", "4f", 0.1346, 0.5345, 0.6495], ["H", "4f", 0.2229, 0.6767, 0.1205], ["H", "4f", 0.2189, 0.0487, 0.8093], ["H", "4f", 0.2888, 0.0537, 0.5658], ["H", "4f", 0.3956, 0.6192, 0.7254], ["H", "4f", 0.485, 0.6103, 0.2423], ["S", "4f", 0.2263, 0.0988, 0.1779]], "relaxed_in": "r²SCAN+rVV10", "starting_structure": "a measured one from the Crystallography Open Database"}, "ground_state": {"method": "r²SCAN+rVV10", "program": "dft", "energy_above_hull_meV_per_atom": 180, "magnetic_order": "none"}, "notes_on_the_results": {"notes": ["Without the coupling, neither edge is a threefold level that lies clear of the other bands, so no split-off energy is given.", "The remaining notes are on the crystal's structure and ground state.", "Its volume ends 7% smaller than in the measured structure from which it began. The calculation leaves out thermal and zero-point expansion."]}, "run_times": {"this_property": ["r²SCAN single point, 2 runs (68 atoms): 11 s (16 k-points) and 13 s (60 k-points) on 16 vCPUs (AMD EPYC).", "r²SCAN single point with band energies, 3 runs (68 atoms, 16 k-points): from 16 s (bands at 20 k-points) to 29 s (bands at 45 k-points) on 16 vCPUs (AMD EPYC), summing to 66 s.", "r²SCAN+SOC single point with band energies (68 atoms, 16 k-points, with a search for the band edges over many further k-points): 41 s on 16 vCPUs (AMD EPYC).", "Together these used 35 vCPU-minutes."]}}